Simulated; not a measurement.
{"pair": "Kr–Sn", "atomic_numbers": [36, 50], "series": ["Short-range repulsion between Kr and another atom", "Short-range repulsion between Sn and another atom"], "about": "The energy of two neutral atoms as they're pushed together, over that of the separate atoms in the same method. It sets how an ion scatters and slows in plasma etching, sputtering and implantation. Each value is that of the lowest electronic state found with the nuclei at rest. A real collision can be too fast to stay in that state, and can eject electrons, and in a solid the neighbours change the last few eV.", "method": "All-electron calculations in PySCF, spin-unrestricted, with scalar relativity (spin-free X2C), Gaussian nuclei, density fitting and no spin–orbit coupling. The basis is Dyall's uncontracted all-electron triple-zeta one, to which we added even-tempered diffuse functions, and d and f functions in its gaps. It has no counterpoise correction. Of the functionals, r²SCAN is the main one, and only ωB97M-V has a term for dispersion.", "search": "At each distance r²SCAN searched the spins and the numbers of filled σ, π, δ and φ orbitals, in the like double-zeta basis, with real orbitals and the symmetry C2v. It moved one electron at a time, tried the neighbouring distances' configurations and orbitals, and tried opposite spins on the two atoms. The other methods ranked up to twelve of its configurations within 2 eV of its lowest, in that basis. Its own lowest few and each of theirs were then run in the triple-zeta basis, where each method gives its lowest. They all start from r²SCAN's orbitals, so they can miss a state that it puts higher or lacks, as where Hartree–Fock would part the two spins further, or slide into another of the same symmetry. No solution's stability was tested, so one may be a saddle point, and too high. For each free atom, up to eight within 2 eV were run in every method. A d-block atom was also run from every high-spin filling of its s and d orbitals, and of their hybrids. Under about 100 eV, Hartree–Fock then made a like search of its own for the pair, and gives the lower of its two results. MP2 and CCSD(T) weren't run on that search's states.", "correlated_methods": "CCSD(T) is unrestricted MP2 in the triple-zeta basis, plus the difference between CCSD(T) and MP2 in the double-zeta one, without its highest empty orbitals. For the pair it's the lowest over the configurations that are lowest in r²SCAN, ωB97M-V or MP2. A run with an amplitude over 0.6 has broken down, and isn't counted, for the pair or for an atom. CCSD(T) also needs the same Hartree–Fock determinant in both bases. So under 100 eV it isn't given where a jump in the difference between their MP2 correlation energies suggests otherwise, as at about 0.2% of points. MP2 and CCSD(T) correlate the outer 22 of the 86 electrons, and are given only at distances where a gap still lies between those and the rest. In MP2 tests of four heavy pairs that freeze shallow shells, that raised the repulsion by up to 4% at 20 to 110 eV, and by up to 16% at a few eV.", "formulas": "ZBL, Kr–C and Molière aren't calculations of this pair. They're the general screened Coulomb formulas that simulators of sputtering and implantation use, with the last two on Firsov's screening length, as in SDTrimSP's manual (Mutzke et al., report IPP 2019-02).", "numerical_checks": "A sample of 89 pairs was searched again, about twice as widely. Atoms with open d shells are the hardest to search, and there is one such atom in 39 of those pairs, and two in 14. Of the sample's 1845 distances, the second search was over 0.05 eV lower at 5 (at worst by 0.08 eV, for Mg–La at 2.2 Å, or 4% of its energy of 2.11 eV), and the first at 4 (at worst by 0.12 eV, for Br–Zr at 2 Å, or 7.1% of its energy of -1.67 eV). At 24 test geometries of 12 pairs, a much finer grid, exact integrals on the same density, and dropping fewer nearly dependent functions each moved r²SCAN's repulsion by at most 0.004 eV, and at most 0.7%.", "lab_check": "This sort of pair hasn't been checked against measurements, which we have only for pairs of noble gases. Pairs of noble gases missed our check against 26 curves of 14 pairs, which were fitted to the scattering of fast beams between 1954 and 1974, and mostly come from one review (Leonas, Sov. Phys. Usp. 15, 266 (1973)). At the middles of those curves, from 0.4 to 78 eV, r²SCAN's closest approach is off by a mean 5.4% (the mark was 5%, the signed mean is +3.7% and the worst 13%), CCSD(T)'s by 5.4% and the ZBL formula's by 9.7%. In its changes between pairs, of a mean 0.61 Å, r²SCAN is off by 21% (the mark was a third), with the right sign in 219 of the 222 over 0.1 Å.", "free_atoms_in_r²SCAN": {"Kr": {"spin": 0, "highest_filled_level_eV": -9.65}, "Sn": {"spin": 2, "highest_filled_level_eV": -4.41}}, "energies_eV": [{"distance_Å": 0.3, "r²SCAN": 10665.3, "LDA": 10638.1, "PBE0": 10658.4, "ωB97M-V": 10664.8, "Hartree–Fock": 10677.7, "ZBL": 10973.7, "Kr–C": 10436.0, "Molière": 11082.9}, {"distance_Å": 0.35, "r²SCAN": 7271.7, "LDA": 7248.9, "PBE0": 7266.7, "ωB97M-V": 7272.2, "Hartree–Fock": 7285.3, "ZBL": 7349.0, "Kr–C": 6980.0, "Molière": 7755.2}, {"distance_Å": 0.4, "r²SCAN": 5117.0, "LDA": 5098.5, "PBE0": 5113.4, "ωB97M-V": 5117.7, "Hartree–Fock": 5130.4, "MP2": 5127.2, "CCSD(T)": 5127.3, "ZBL": 5094.1, "Kr–C": 4820.6, "Molière": 5596.0}, {"distance_Å": 0.45, "r²SCAN": 3607.2, "LDA": 3592.4, "PBE0": 3604.3, "ωB97M-V": 3607.7, "Hartree–Fock": 3616.7, "MP2": 3613.2, "CCSD(T)": 3613.4, "ZBL": 3629.7, "Kr–C": 3416.5, "Molière": 4127.4}, {"distance_Å": 0.5, "r²SCAN": 2623.2, "LDA": 2610.9, "PBE0": 2621.3, "ωB97M-V": 2624.2, "Hartree–Fock": 2632.7, "MP2": 2627.9, "CCSD(T)": 2628.6, "ZBL": 2644.9, "Kr–C": 2473.9, "Molière": 3093.5}, {"distance_Å": 0.6, "r²SCAN": 1501.0, "LDA": 1491.7, "PBE0": 1499.6, "ωB97M-V": 1502.2, "Hartree–Fock": 1508.9, "MP2": 1504.8, "CCSD(T)": 1505.4, "ZBL": 1479.8, "Kr–C": 1365.8, "Molière": 1798.1}, {"distance_Å": 0.7, "r²SCAN": 909.2, "LDA": 901.7, "PBE0": 908.1, "ωB97M-V": 910.1, "Hartree–Fock": 916.3, "MP2": 912.4, "CCSD(T)": 912.9, "ZBL": 872.6, "Kr–C": 794.9, "Molière": 1078.4}, {"distance_Å": 0.8, "r²SCAN": 555.4, "LDA": 549.5, "PBE0": 554.7, "ωB97M-V": 556.3, "Hartree–Fock": 561.1, "MP2": 557.4, "CCSD(T)": 558.1, "ZBL": 535.0, "Kr–C": 481.0, "Molière": 661.1}, {"distance_Å": 0.9, "r²SCAN": 343.0, "LDA": 338.5, "PBE0": 342.5, "ωB97M-V": 343.7, "Hartree–Fock": 347.2, "MP2": 343.9, "CCSD(T)": 344.6, "ZBL": 338.2, "Kr–C": 299.4, "Molière": 411.8}, {"distance_Å": 1.0, "r²SCAN": 218.9, "LDA": 215.4, "PBE0": 218.6, "ωB97M-V": 219.5, "Hartree–Fock": 222.3, "MP2": 219.3, "CCSD(T)": 219.9, "ZBL": 219.3, "Kr–C": 190.4, "Molière": 259.8}, {"distance_Å": 1.1, "r²SCAN": 144.6, "LDA": 141.7, "PBE0": 144.4, "ωB97M-V": 145.2, "Hartree–Fock": 147.7, "MP2": 144.8, "CCSD(T)": 145.4, "ZBL": 145.4, "Kr–C": 123.1, "Molière": 165.5}, {"distance_Å": 1.2, "r²SCAN": 98.14, "LDA": 95.65, "PBE0": 98.02, "ωB97M-V": 98.63, "Hartree–Fock": 100.9, "MP2": 98.24, "CCSD(T)": 98.82, "ZBL": 98.26, "Kr–C": 80.54, "Molière": 106.4}, {"distance_Å": 1.3, "r²SCAN": 67.66, "LDA": 65.5, "PBE0": 67.58, "ωB97M-V": 68.08, "Hartree–Fock": 70.21, "MP2": 67.75, "CCSD(T)": 68.3, "ZBL": 67.61, "Kr–C": 53.21, "Molière": 68.82}, {"distance_Å": 1.4, "r²SCAN": 46.98, "LDA": 45.1, "PBE0": 46.93, "ωB97M-V": 47.34, "Hartree–Fock": 49.29, "MP2": 47.09, "CCSD(T)": 47.58, "ZBL": 47.28, "Kr–C": 35.43, "Molière": 44.79}, {"distance_Å": 1.5, "r²SCAN": 32.68, "LDA": 31.07, "PBE0": 32.66, "ωB97M-V": 32.99, "Hartree–Fock": 34.72, "MP2": 32.81, "CCSD(T)": 33.23, "ZBL": 33.56, "Kr–C": 23.74, "Molière": 29.3}, {"distance_Å": 1.6, "r²SCAN": 22.72, "LDA": 21.35, "PBE0": 22.72, "ωB97M-V": 22.99, "Hartree–Fock": 24.5, "MP2": 22.87, "CCSD(T)": 23.22, "ZBL": 24.15, "Kr–C": 15.99, "Molière": 19.26}, {"distance_Å": 1.8, "r²SCAN": 10.94, "LDA": 9.949, "PBE0": 10.98, "ωB97M-V": 11.15, "Hartree–Fock": 12.29, "MP2": 11.11, "CCSD(T)": 11.34, "ZBL": 12.95, "Kr–C": 7.345, "Molière": 8.41}, {"distance_Å": 2.0, "r²SCAN": 5.201, "LDA": 4.469, "PBE0": 5.261, "ωB97M-V": 5.384, "Hartree–Fock": 6.248, "MP2": 5.385, "CCSD(T)": 5.537, "ZBL": 7.227, "Kr–C": 3.419, "Molière": 3.719}, {"distance_Å": 2.2, "r²SCAN": 2.395, "LDA": 1.839, "PBE0": 2.465, "ωB97M-V": 2.555, "Hartree–Fock": 3.234, "MP2": 2.574, "CCSD(T)": 2.677, "ZBL": 4.157, "Kr–C": 1.608, "Molière": 1.661}, {"distance_Å": 2.4, "r²SCAN": 1.03, "LDA": 0.599, "PBE0": 1.099, "ωB97M-V": 1.161, "Hartree–Fock": 1.702, "MP2": 1.182, "CCSD(T)": 1.258, "ZBL": 2.448, "Kr–C": 0.763, "Molière": 0.748}, {"distance_Å": 2.6, "r²SCAN": 0.381, "LDA": 0.043, "PBE0": 0.441, "ωB97M-V": 0.478, "Hartree–Fock": 0.908, "MP2": 0.494, "CCSD(T)": 0.555, "ZBL": 1.468, "Kr–C": 0.365, "Molière": 0.339}, {"distance_Å": 2.8, "r²SCAN": 0.087, "LDA": -0.176, "PBE0": 0.138, "ωB97M-V": 0.152, "Hartree–Fock": 0.488, "MP2": 0.163, "CCSD(T)": 0.212, "ZBL": 0.892, "Kr–C": 0.175, "Molière": 0.155}, {"distance_Å": 3.0, "r²SCAN": -0.034, "LDA": -0.235, "PBE0": 0.009, "ωB97M-V": 0.006, "Hartree–Fock": 0.262, "MP2": 0.013, "CCSD(T)": 0.051, "ZBL": 0.548, "Kr–C": 0.085, "Molière": 0.071}, {"distance_Å": 3.25, "r²SCAN": -0.075, "LDA": -0.215, "PBE0": -0.043, "ωB97M-V": -0.057, "Hartree–Fock": 0.12, "MP2": -0.055, "CCSD(T)": -0.028, "ZBL": 0.301, "Kr–C": 0.034, "Molière": 0.027}], "closest_approach": {"about": "The turning point of a head-on collision with that energy in the centre-of-mass frame, by interpolating each method's energies.", "values": [{"energy_eV": 1, "distance_Å": {"r²SCAN": 2.407, "LDA": 2.317, "PBE0": 2.422, "ωB97M-V": 2.436, "Hartree–Fock": 2.569, "MP2": 2.441, "CCSD(T)": 2.458, "ZBL": 2.754, "Kr–C": 2.327, "Molière": 2.327}, "formulas'_errors_in_%_of_r²SCAN's_distance": {"ZBL": 14.4, "Kr–C": -3.3, "Molière": -3.3}, "of_the_methods_but_Hartree–Fock": {"spread_in_%_of_r²SCAN's_distance": 5.9, "against_ZBL": "all stop the atoms closer together"}}, {"energy_eV": 3, "distance_Å": {"r²SCAN": 2.143, "LDA": 2.093, "PBE0": 2.149, "ωB97M-V": 2.158, "Hartree–Fock": 2.223, "MP2": 2.159, "CCSD(T)": 2.169, "ZBL": 2.322, "Kr–C": 2.035, "Molière": 2.053}, "formulas'_errors_in_%_of_r²SCAN's_distance": {"ZBL": 8.4, "Kr–C": -5.1, "Molière": -4.2}, "of_the_methods_but_Hartree–Fock": {"spread_in_%_of_r²SCAN's_distance": 3.5, "against_ZBL": "all stop the atoms closer together"}}, {"energy_eV": 10, "distance_Å": {"r²SCAN": 1.824, "LDA": 1.799, "PBE0": 1.826, "ωB97M-V": 1.83, "Hartree–Fock": 1.86, "MP2": 1.829, "CCSD(T)": 1.835, "ZBL": 1.887, "Kr–C": 1.72, "Molière": 1.758}, "formulas'_errors_in_%_of_r²SCAN's_distance": {"ZBL": 3.4, "Kr–C": -5.7, "Molière": -3.6}, "of_the_methods_but_Hartree–Fock": {"spread_in_%_of_r²SCAN's_distance": 2.0, "against_ZBL": "all stop the atoms closer together"}}, {"energy_eV": 30, "distance_Å": {"r²SCAN": 1.524, "LDA": 1.509, "PBE0": 1.523, "ωB97M-V": 1.526, "Hartree–Fock": 1.542, "MP2": 1.525, "CCSD(T)": 1.529, "ZBL": 1.534, "Kr–C": 1.441, "Molière": 1.494}, "formulas'_errors_in_%_of_r²SCAN's_distance": {"ZBL": 0.7, "Kr–C": -5.4, "Molière": -1.9}, "of_the_methods_but_Hartree–Fock": {"spread_in_%_of_r²SCAN's_distance": 1.3, "against_ZBL": "all stop the atoms closer together"}}, {"energy_eV": 100, "distance_Å": {"r²SCAN": 1.195, "LDA": 1.188, "PBE0": 1.195, "ωB97M-V": 1.196, "Hartree–Fock": 1.202, "MP2": 1.195, "CCSD(T)": 1.197, "ZBL": 1.195, "Kr–C": 1.149, "Molière": 1.214}, "formulas'_errors_in_%_of_r²SCAN's_distance": {"ZBL": 0.0, "Kr–C": -3.9, "Molière": 1.6}, "of_the_methods_but_Hartree–Fock": {"spread_in_%_of_r²SCAN's_distance": 0.7, "against_ZBL": "they disagree on the sign"}}, {"energy_eV": 300, "distance_Å": {"r²SCAN": 0.929, "LDA": 0.926, "PBE0": 0.929, "ωB97M-V": 0.93, "Hartree–Fock": 0.932, "MP2": 0.93, "CCSD(T)": 0.93, "ZBL": 0.927, "Kr–C": 0.9, "Molière": 0.968}, "formulas'_errors_in_%_of_r²SCAN's_distance": {"ZBL": -0.2, "Kr–C": -3.2, "Molière": 4.2}, "of_the_methods_but_Hartree–Fock": {"spread_in_%_of_r²SCAN's_distance": 0.4, "against_ZBL": "they disagree on the sign"}}, {"energy_eV": 1000, "distance_Å": {"r²SCAN": 0.681, "LDA": 0.679, "PBE0": 0.68, "ωB97M-V": 0.681, "Hartree–Fock": 0.682, "MP2": 0.681, "CCSD(T)": 0.682, "ZBL": 0.673, "Kr–C": 0.657, "Molière": 0.715}, "formulas'_errors_in_%_of_r²SCAN's_distance": {"ZBL": -1.1, "Kr–C": -3.5, "Molière": 5.1}, "of_the_methods_but_Hartree–Fock": {"spread_in_%_of_r²SCAN's_distance": 0.4, "against_ZBL": "all stop the atoms farther apart"}}, {"energy_eV": 3000, "distance_Å": {"r²SCAN": 0.4784, "LDA": 0.4777, "PBE0": 0.4783, "ωB97M-V": 0.4784, "Hartree–Fock": 0.4789, "MP2": 0.4786, "CCSD(T)": 0.4787, "ZBL": 0.4797, "Kr–C": 0.4698, "Molière": 0.505}, "formulas'_errors_in_%_of_r²SCAN's_distance": {"ZBL": 0.3, "Kr–C": -1.8, "Molière": 5.7}, "of_the_methods_but_Hartree–Fock": {"spread_in_%_of_r²SCAN's_distance": 0.2, "against_ZBL": "all stop the atoms closer together"}}]}, "momentum_transfer_cross_section": {"about": "The classical scattering integral of 1 − cos θ over the impact area, at that energy in the centre-of-mass frame, by our own quadrature. A calculated curve counts only where it's positive, so the pair's attraction is left out. The nuclear stopping is the energy that the moving atom loses to one at rest, integrated over the impact area, and so is that area times half its loss in a head-on collision. It's for the elements' mean masses, and leaves out electronic stopping.", "values": [{"energy_eV": 100, "area_Å²": {"r²SCAN": 5.24, "LDA": 5.17, "PBE0": 5.23, "ωB97M-V": 5.25, "Hartree–Fock": 5.31, "MP2": 5.24, "CCSD(T)": 5.26, "ZBL": 5.21, "Kr–C": 4.76, "Molière": 5.25}, "formulas'_errors_in_%_of_r²SCAN's_area": {"ZBL": -0.5, "Kr–C": -9.1, "Molière": 0.2}, "nuclear_stopping": {"Kr on Sn": {"energy_in_the_laboratory_eV": 171, "eV_Å²": {"r²SCAN": 433.0, "ZBL": 431.0}}, "Sn on Kr": {"energy_in_the_laboratory_eV": 242, "eV_Å²": {"r²SCAN": 614.0, "ZBL": 611.0}}}}, {"energy_eV": 300, "area_Å²": {"r²SCAN": 3.21, "LDA": 3.19, "PBE0": 3.21, "ωB97M-V": 3.22, "Hartree–Fock": 3.24, "MP2": 3.22, "CCSD(T)": 3.22, "ZBL": 3.2, "Kr–C": 3.01, "Molière": 3.44}, "formulas'_errors_in_%_of_r²SCAN's_area": {"ZBL": -0.3, "Kr–C": -6.4, "Molière": 6.9}, "nuclear_stopping": {"Kr on Sn": {"energy_in_the_laboratory_eV": 512, "eV_Å²": {"r²SCAN": 798.0, "ZBL": 796.0}}, "Sn on Kr": {"energy_in_the_laboratory_eV": 725, "eV_Å²": {"r²SCAN": 1130.0, "ZBL": 1130.0}}}}, {"energy_eV": 1000, "area_Å²": {"r²SCAN": 1.79, "LDA": 1.78, "PBE0": 1.79, "ωB97M-V": 1.79, "Hartree–Fock": 1.79, "MP2": 1.79, "CCSD(T)": 1.79, "ZBL": 1.75, "Kr–C": 1.66, "Molière": 1.96}, "formulas'_errors_in_%_of_r²SCAN's_area": {"ZBL": -2.0, "Kr–C": -6.9, "Molière": 10.0}, "nuclear_stopping": {"Kr on Sn": {"energy_in_the_laboratory_eV": 1706, "eV_Å²": {"r²SCAN": 1480.0, "ZBL": 1450.0}}, "Sn on Kr": {"energy_in_the_laboratory_eV": 2417, "eV_Å²": {"r²SCAN": 2090.0, "ZBL": 2050.0}}}}, {"energy_eV": 3000, "area_Å²": {"r²SCAN": 0.931, "LDA": 0.928, "PBE0": 0.931, "ωB97M-V": 0.932, "Hartree–Fock": 0.934, "MP2": 0.933, "CCSD(T)": 0.933, "ZBL": 0.926, "Kr–C": 0.886, "Molière": 1.04}, "formulas'_errors_in_%_of_r²SCAN's_area": {"ZBL": -0.6, "Kr–C": -4.9, "Molière": 12.1}, "nuclear_stopping": {"Kr on Sn": {"energy_in_the_laboratory_eV": 5118, "eV_Å²": {"r²SCAN": 2310.0, "ZBL": 2300.0}}, "Sn on Kr": {"energy_in_the_laboratory_eV": 7250, "eV_Å²": {"r²SCAN": 3280.0, "ZBL": 3260.0}}}}]}, "electronic_states": {"about": "In r²SCAN. The screening is the energy as a share of the bare nuclei's repulsion. The spin is the excess of electrons with one spin over those with the other, or 2S. Where S² is well over S(S + 1), the determinant mixes several spin states, and its spin needn't be the true ground state's. Other methods' spins are given where their lowest configuration's differs. A dipole is positive if the second atom's end is. The next configuration's energy is over the lowest's, and is given only where one that was run lies within 1 eV. It has to differ in its numbers of σ, π, δ or φ electrons, or of doubly filled orbitals.", "values": [{"distance_Å": 0.3, "screening": 0.123, "electrons": "32 σ, 38 π, 12 δ, 4 φ", "spin": 2, "S²": 2.02, "highest_filled_level_eV": -4.29, "dipole_D": -2.47, "starts_tried": 20}, {"distance_Å": 0.35, "screening": 0.0982, "electrons": "32 σ, 38 π, 12 δ, 4 φ", "spin": 2, "S²": 2.02, "highest_filled_level_eV": -3.15, "dipole_D": -4.82, "next_configuration_eV": 0.16, "starts_tried": 22}, {"distance_Å": 0.4, "screening": 0.079, "electrons": "34 σ, 36 π, 12 δ, 4 φ", "spin": 2, "S²": 2.0, "highest_filled_level_eV": -2.7, "dipole_D": 1.73, "next_configuration_eV": 0.05, "starts_tried": 29}, {"distance_Å": 0.45, "screening": 0.0626, "electrons": "34 σ, 36 π, 14 δ, 2 φ", "spin": 4, "S²": 6.01, "highest_filled_level_eV": -3.09, "dipole_D": -3.8, "next_configuration_eV": 0.77, "starts_tried": 27}, {"distance_Å": 0.5, "screening": 0.0506, "electrons": "35 σ, 36 π, 14 δ, 1 φ", "spin": 4, "S²": 6.0, "highest_filled_level_eV": -3.54, "dipole_D": -1.97, "spin_in_other_methods": {"MP2": 2, "CCSD(T)": 2}, "starts_tried": 27}, {"distance_Å": 0.6, "screening": 0.0347, "electrons": "35 σ, 38 π, 13 δ", "spin": 4, "S²": 6.01, "highest_filled_level_eV": -3.36, "dipole_D": -2.63, "spin_in_other_methods": {"ωB97M-V": 2}, "next_configuration_eV": 0.24, "starts_tried": 28}, {"distance_Å": 0.7, "screening": 0.0246, "electrons": "36 σ, 38 π, 12 δ", "spin": 2, "S²": 2.02, "highest_filled_level_eV": -3.25, "dipole_D": -4.44, "next_configuration_eV": 0.83, "starts_tried": 23}, {"distance_Å": 0.8, "screening": 0.0171, "electrons": "36 σ, 38 π, 12 δ", "spin": 2, "S²": 2.02, "highest_filled_level_eV": -3.33, "dipole_D": -3.93, "starts_tried": 19}, {"distance_Å": 0.9, "screening": 0.0119, "electrons": "36 σ, 38 π, 12 δ", "spin": 2, "S²": 2.02, "highest_filled_level_eV": -3.32, "dipole_D": -3.74, "starts_tried": 18}, {"distance_Å": 1.0, "screening": 0.00844, "electrons": "36 σ, 38 π, 12 δ", "spin": 2, "S²": 2.01, "highest_filled_level_eV": -3.41, "dipole_D": -3.89, "starts_tried": 17}, {"distance_Å": 1.1, "screening": 0.00614, "electrons": "36 σ, 38 π, 12 δ", "spin": 2, "S²": 2.01, "highest_filled_level_eV": -3.49, "dipole_D": -4.2, "starts_tried": 17}, {"distance_Å": 1.2, "screening": 0.00454, "electrons": "36 σ, 38 π, 12 δ", "spin": 2, "S²": 2.01, "highest_filled_level_eV": -3.54, "dipole_D": -4.54, "starts_tried": 12}, {"distance_Å": 1.3, "screening": 0.00339, "electrons": "36 σ, 38 π, 12 δ", "spin": 2, "S²": 2.01, "highest_filled_level_eV": -3.55, "dipole_D": -4.83, "starts_tried": 10}, {"distance_Å": 1.4, "screening": 0.00254, "electrons": "36 σ, 38 π, 12 δ", "spin": 2, "S²": 2.01, "highest_filled_level_eV": -3.55, "dipole_D": -5.03, "starts_tried": 10}, {"distance_Å": 1.5, "screening": 0.00189, "electrons": "36 σ, 38 π, 12 δ", "spin": 2, "S²": 2.01, "highest_filled_level_eV": -3.56, "dipole_D": -5.11, "starts_tried": 10}, {"distance_Å": 1.6, "screening": 0.0014, "electrons": "36 σ, 38 π, 12 δ", "spin": 2, "S²": 2.01, "highest_filled_level_eV": -3.57, "dipole_D": -5.09, "starts_tried": 10}, {"distance_Å": 1.8, "screening": 0.00076, "electrons": "36 σ, 38 π, 12 δ", "spin": 2, "S²": 2.01, "highest_filled_level_eV": -3.63, "dipole_D": -4.79, "starts_tried": 10}, {"distance_Å": 2.0, "screening": 0.000401, "electrons": "36 σ, 38 π, 12 δ", "spin": 2, "S²": 2.01, "highest_filled_level_eV": -3.72, "dipole_D": -4.26, "starts_tried": 10}, {"distance_Å": 2.2, "screening": 0.000203, "electrons": "36 σ, 38 π, 12 δ", "spin": 2, "S²": 2.01, "highest_filled_level_eV": -3.82, "dipole_D": -3.62, "starts_tried": 10}, {"distance_Å": 2.4, "screening": 9.54e-05, "electrons": "36 σ, 38 π, 12 δ", "spin": 2, "S²": 2.01, "highest_filled_level_eV": -3.92, "dipole_D": -2.98, "starts_tried": 10}, {"distance_Å": 2.6, "screening": 3.82e-05, "electrons": "36 σ, 38 π, 12 δ", "spin": 2, "S²": 2.01, "highest_filled_level_eV": -4.01, "dipole_D": -2.39, "starts_tried": 10}, {"distance_Å": 2.8, "screening": 9.36e-06, "electrons": "36 σ, 38 π, 12 δ", "spin": 2, "S²": 2.01, "highest_filled_level_eV": -4.1, "dipole_D": -1.86, "next_configuration_eV": 0.99, "starts_tried": 10}, {"distance_Å": 3.0, "screening": -3.91e-06, "electrons": "36 σ, 38 π, 12 δ", "spin": 2, "S²": 2.01, "highest_filled_level_eV": -4.18, "dipole_D": -1.42, "next_configuration_eV": 0.68, "starts_tried": 10}, {"distance_Å": 3.25, "screening": -9.41e-06, "electrons": "36 σ, 38 π, 12 δ", "spin": 2, "S²": 2.01, "highest_filled_level_eV": -4.25, "dipole_D": -0.99, "next_configuration_eV": 0.4, "starts_tried": 10}]}, "convergence_with_the_basis": [{"distance_Å": 0.5, "r²SCAN_eV": {"double_zeta": 2645.9, "triple_zeta": 2623.2, "quadruple_zeta": 2617.8}, "triple_over_quadruple_in_%": 0.2}, {"distance_Å": 0.9, "r²SCAN_eV": {"double_zeta": 345.6, "triple_zeta": 343.0, "quadruple_zeta": 342.0}, "triple_over_quadruple_in_%": 0.3}, {"distance_Å": 1.5, "r²SCAN_eV": {"double_zeta": 33.01, "triple_zeta": 32.68, "quadruple_zeta": 32.53}, "triple_over_quadruple_in_%": 0.5}, {"distance_Å": 2.2, "r²SCAN_eV": {"double_zeta": 2.461, "triple_zeta": 2.395, "quadruple_zeta": 2.368}, "triple_over_quadruple_in_%": 1.1}], "against_VASP": {"about": "How close VASP's PAW files can come. These are other runs than those above: r²SCAN without spin and with Fermi smearing of 0.3 eV, for the pair and its atoms, so that both codes treat spin and occupations alike. The values are free energies. VASP had its PBE-made files, a cubic box of 11 Å and the stated cutoff. Its error is against PySCF with all electrons, and includes those of its frozen cores, its overlapping spheres, its cutoff and its box, and that of PySCF's basis. The box's reached 3.5% in tests with Cs, at 3 eV. VASP's error is given as a percentage only where the all-electron repulsion is over 3 eV. A null is a run that didn't converge or finish, as VASP's may not where its spheres overlap far.", "values": [{"distance_Å": 1.0, "all_electrons_eV": 219.1, "VASP_eV": {"Kr and Sn at 400 eV": 181.5, "Kr and Sn_d at 400 eV": 235.6, "Kr_GW and Sn_sv_GW at 900 eV": 183.3}, "error_in_%": {"Kr and Sn at 400 eV": -17.1, "Kr and Sn_d at 400 eV": 7.6, "Kr_GW and Sn_sv_GW at 900 eV": -16.3}}, {"distance_Å": 1.1, "all_electrons_eV": 144.8, "VASP_eV": {"Kr and Sn at 400 eV": 137.1, "Kr and Sn_d at 400 eV": 164.4, "Kr_GW and Sn_sv_GW at 900 eV": 126.1}, "error_in_%": {"Kr and Sn at 400 eV": -5.4, "Kr and Sn_d at 400 eV": 13.5, "Kr_GW and Sn_sv_GW at 900 eV": -12.9}}, {"distance_Å": 1.2, "all_electrons_eV": 98.34, "VASP_eV": {"Kr and Sn at 400 eV": 101.0, "Kr and Sn_d at 400 eV": 112.6, "Kr_GW and Sn_sv_GW at 900 eV": 90.02}, "error_in_%": {"Kr and Sn at 400 eV": 2.7, "Kr and Sn_d at 400 eV": 14.5, "Kr_GW and Sn_sv_GW at 900 eV": -8.5}}, {"distance_Å": 1.3, "all_electrons_eV": 67.86, "VASP_eV": {"Kr and Sn at 400 eV": 72.69, "Kr and Sn_d at 400 eV": 75.87, "Kr_GW and Sn_sv_GW at 900 eV": 65.21}, "error_in_%": {"Kr and Sn at 400 eV": 7.1, "Kr and Sn_d at 400 eV": 11.8, "Kr_GW and Sn_sv_GW at 900 eV": -3.9}}, {"distance_Å": 1.4, "all_electrons_eV": 47.18, "VASP_eV": {"Kr and Sn at 400 eV": 51.24, "Kr and Sn_d at 400 eV": 50.74, "Kr_GW and Sn_sv_GW at 900 eV": 46.97}, "error_in_%": {"Kr and Sn at 400 eV": 8.6, "Kr and Sn_d at 400 eV": 7.5, "Kr_GW and Sn_sv_GW at 900 eV": -0.4}}, {"distance_Å": 1.5, "all_electrons_eV": 32.87, "VASP_eV": {"Kr and Sn at 400 eV": 35.58, "Kr and Sn_d at 400 eV": 34.13, "Kr_GW and Sn_sv_GW at 900 eV": 33.35}, "error_in_%": {"Kr and Sn at 400 eV": 8.2, "Kr and Sn_d at 400 eV": 3.8, "Kr_GW and Sn_sv_GW at 900 eV": 1.4}}, {"distance_Å": 1.6, "all_electrons_eV": 22.91, "VASP_eV": {"Kr and Sn at 400 eV": 24.5, "Kr and Sn_d at 400 eV": 23.25, "Kr_GW and Sn_sv_GW at 900 eV": 23.34}, "error_in_%": {"Kr and Sn at 400 eV": 6.9, "Kr and Sn_d at 400 eV": 1.5, "Kr_GW and Sn_sv_GW at 900 eV": 1.9}}, {"distance_Å": 1.8, "all_electrons_eV": 11.13, "VASP_eV": {"Kr and Sn at 400 eV": 11.59, "Kr and Sn_d at 400 eV": 11.15, "Kr_GW and Sn_sv_GW at 900 eV": 11.21}, "error_in_%": {"Kr and Sn at 400 eV": 4.1, "Kr and Sn_d at 400 eV": 0.2, "Kr_GW and Sn_sv_GW at 900 eV": 0.7}}, {"distance_Å": 2.0, "all_electrons_eV": 5.41, "VASP_eV": {"Kr and Sn at 400 eV": 5.545, "Kr and Sn_d at 400 eV": 5.442, "Kr_GW and Sn_sv_GW at 900 eV": 5.398}, "error_in_%": {"Kr and Sn at 400 eV": 2.5, "Kr and Sn_d at 400 eV": 0.6, "Kr_GW and Sn_sv_GW at 900 eV": -0.2}}, {"distance_Å": 2.2, "all_electrons_eV": 2.626, "VASP_eV": {"Kr and Sn at 400 eV": 2.666, "Kr and Sn_d at 400 eV": 2.648, "Kr_GW and Sn_sv_GW at 900 eV": 2.608}}]}, "run_times": ["a free atom's levels in PySCF, in r²SCAN and then Hartree–Fock, to choose its frozen core, 2 runs (1 atoms): 3 to 9 s each on 16 vCPUs (AMD EPYC, Intel Xeon).", "all-electron runs of a free atom in PySCF: a search of its configurations in r²SCAN, and then LDA, PBE0, ωB97M-V, Hartree–Fock, MP2 and CCSD(T), 2 runs (1 atoms): 31 to 44 s each on 16 vCPUs (AMD EPYC, Intel Xeon).", "all-electron runs of the pair at each distance in PySCF: a search of its configurations in r²SCAN, and then LDA, PBE0, ωB97M-V, Hartree–Fock, MP2 and CCSD(T) (2 atoms): 3,345 s on 32 vCPUs (AMD EPYC).", "a search of the pair's configurations, in all-electron Hartree–Fock in PySCF (2 atoms): 1,608 s on 16 vCPUs (AMD EPYC).", "all-electron r²SCAN single points without spin in PySCF, of the pair and its atoms (2 atoms): 131 s on 16 vCPUs (AMD EPYC)."]}